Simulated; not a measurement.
{"fragment": "CH3CH2O", "formula": "C2H5O", "covered_by": "C6H6*, 3 in the cell, or 1.7 a nm²", "abbreviations": {"C6H6": "benzene, C6H6"}, "face": "Mo(110)", "about": "Part of a network of reactions for the thermal atomic layer deposition of Mo on itself. The slab was cut from the crystal at rev-vdW-DF2's lattice (a = 3.149 Å), and is 6.7 Å thick, with its lowest 50% of atoms held. In rev-vdW-DF2's tests of this slab with Cl, CO and an adatom, a finer k-mesh than the energies' moved an energy of adsorption by up to 0.03 eV (1.5%), a wider cell (where the site was the same) by 0.02 eV (0.8%), and more held layers by 0.02 eV (0.9%), where the percentages are of those energies' mean size. ", "method": "Plane-wave PAW DFT in our DFT code. rev-vdW-DF2 made the structures and vibrations, from starts that learned potentials proposed, and r²SCAN+rVV10, optB88-vdW and RPBE are single points on those structures. optB88-vdW is close kin to rev-vdW-DF2, so their agreement shows little. RPBE has no dispersion, so it binds large fragments too weakly, to the slab and to each other. A star marks what is adsorbed. Energies are electronic, with no zero-point energy unless they say so. PET-MAD ran with D3 dispersion. The slab is Mo100, with its lowest 50 atoms held, in a cell of 1.75 nm² by 25 Å, with a dipole correction. Its k-mesh is 2×2 shifted for structures and 3×3 for energies, which are extrapolated from a Gaussian smearing of 0.2 eV. Each energy had a search for lower electronic states. rev-vdW-DF2's also tested for a magnet, and the other methods have spin only where it found one. In a bond or a structure the slab's atoms are marked (s) and the layer's (l), and z is from the slab's highest atom under the layer alone. Atoms count as bonded within 1.22 times the sum of their covalent radii plus 0.1 Å, and hollows of different stacking aren't told apart. Wavenumbers are with the slab held still, so by the reduced mass the stretch of a bond to one of its atoms is too low, by up to about half where that atom is much the lighter. The layer is held still too, so the stretch of a heavy atom's bond to one of its light atoms can be several times too low. The layer's copies are spectators, and whatever the equation names is added to them. Every structure has that same count, which stay whole on the slab but are arranged anew, and its energy is taken against the layer alone, as its own search arranged it, which needn't be the lowest way. What is added can squeeze the spectators into the rest of a small cell, which can cost more than on a wide face at this coverage. Only a metal atom that is added, bare or in a complex, may bond to spectators, and not if one of its ligands is their like. Any other bond to one counts as another species, and so as another step. Whether such a layer would form, or last at a process's temperature, isn't tested here.", "the_layer_alone_in_rev-vdW-DF2": {"copies_by_their_bonds": {"C to 1 Mo (×3); C to 2 Mo (×2); C to 3 Mo": 3}}, "known_errors": ["Against 9 binding energies of H, O and small molecules on Ru, Rh and Ir, derived from measurements, the mean absolute error was 0.33 eV (29% of the mean size) in rev-vdW-DF2, 0.49 (43%) in r²SCAN+rVV10, 0.33 (29%) in optB88-vdW and 0.29 (25%) in RPBE. In rev-vdW-DF2, all of them were too strong. RPBE's error is mostly that of NH₃ and two alkanes, which it binds too weakly or not at all. In rev-vdW-DF2, 7 differences between them of over 0.2 eV (0.61 on average) were 25% off, and 100% had the right sign. So rev-vdW-DF2 missed our pass mark (0.2 eV and 25%, with differences under 50% off and 85% right in sign). Trends between faces are barely tested. No measured case had a halogen, a precursor or a large ligand, or was on Mo or a compound.", "That check is of clean faces. Among spectators only two values were checked, water's binding among O on Ru and CO's barrier to burning among O on Rh (with 0.44 of a layer, against the measured 0.5), and the mean absolute error was 0.18 eV (20% of the mean size) in rev-vdW-DF2, 0.33 (37%) in r²SCAN+rVV10, 0.18 (21%) in optB88-vdW and 0.27 (30%) in RPBE. These are too few for a pass.", "A lower arrangement may exist. A fragment that is no step's reactant has seldom had such a start.", "Of 161 random states and tops on covered faces, a search twice as long from another seed found one lower by over 0.1 eV for 29 (18%), by 1.12 eV at most, and only a higher one for 25. It found one for 1 of the 2 that had none.", "In 14 random cases with no spin in the narrower cells, VASP's r²SCAN+rVV10 gave the saddles' heights over their two ends within 0.008 eV of this program's on average (1.0% of their mean size), and 0.04 eV at worst."], "search": "The learned potential PET-MAD relaxed 73 starts, and then 32 changes to the lowest. Some were set aside, as it bonded to a spectator (1 start). Another learned potential relaxed the lowest again. DFT relaxed 4 of the proposed structures.", "reaction": "2 CH4(g) + H2O(g) → CH3CH2O* + 2.5 H2(g)", "its_energy_eV": {"covered": {"rev-vdW-DF2": -0.04, "r²SCAN+rVV10": -0.01, "optB88-vdW": -0.15, "RPBE": 1.26, "range": "1.41 eV, 386% of their mean size (0.14 eV without RPBE)", "signs": "differ, but only by RPBE's"}, "clean": {"rev-vdW-DF2": -0.16, "r²SCAN+rVV10": -0.14, "optB88-vdW": -0.27, "RPBE": 0.97}}, "rise_from_the_clean_face_eV": {"rev-vdW-DF2": 0.12, "r²SCAN+rVV10": 0.13, "optB88-vdW": 0.11, "RPBE": 0.29, "range": "0.18 eV, 111% of their mean size (0.02 eV without RPBE)", "signs": "agree"}, "in_rev-vdW-DF2": {"bonded": "O to 3 Mo", "bonded_on_the_clean_face": "O to 3 Mo", "bonds_to_the_slab_Å": {"O8–Mo(s)": [2.14, 2.23, 2.23]}, "own_bonds_Å": {"C1–H2": 1.1, "C1–H3": 1.1, "C1–H4": 1.1, "C1–C5": 1.51, "C5–H6": 1.1, "C5–H7": 1.1, "C5–O8": 1.45}, "bader_charge_e": -0.65, "bader_charges_e": {"C1": 0.01, "H2": 0.0, "H3": 0.01, "H4": -0.0, "C5": 0.46, "H6": 0.01, "H7": 0.01, "O8": -1.15}, "work_function_eV": {"the_layer_alone": 3.73, "with_it": 3.54}, "wavenumbers_cm-1": "35 69 108 213 225 268 319 494 789 856 994 1072 1126 1249 1324 1348 1419 1429 1446 2901 2924 2945 2990 3006", "to_the_nearest_spectators_Å": ["H6–H(l) 2.44", "H4–H(l) 2.64", "H7–H(l) 3.43"], "structure_Å": "C1 0.00 0.00 3.37; H2 0.05 1.05 3.06; H3 0.07 -0.04 4.47; H4 -0.98 -0.41 3.06; C5 1.12 -0.80 2.75; H6 1.06 -1.87 3.04; H7 2.11 -0.41 3.05; O8 1.06 -0.74 1.31; Mo(s) -0.44 -1.61 -0.09; Mo(s) 2.35 -1.66 -0.14; Mo(s) 1.34 0.95 -0.12; H(l) 2.89 -3.42 2.60; H(l) -3.23 0.90 2.61; H(l) 4.33 2.15 2.50"}, "notes": ["Some of the clean face's values are from a cell of another width."], "run_times": ["a search for a fragment's layers with the learned potential PET-MAD (172 atoms): 2,164 s on 16 vCPUs (Intel Xeon).", "anneals by molecular dynamics, and relaxations with a learned potential, and not DFT (136 atoms): 90 s on one shared H100.", "relaxations with a learned potential, and not DFT, 2 runs (136 to 144 atoms): 2 s each on one shared H100.", "rev-vdW-DF2 relaxation of a slab in our DFT code, 8 runs (136 to 144 atoms): 226 to 1,290 s each on 16 vCPUs (AMD EPYC, Intel Xeon).", "rev-vdW-DF2 single point on a slab in our DFT code, with a search for lower electronic states, 3 runs (136 to 144 atoms): 68 to 886 s each on 16 vCPUs (AMD EPYC, Intel Xeon).", "a search for a fragment's poses with the learned potential PET-MAD (108 atoms): 529 s on 16 vCPUs (AMD EPYC).", "a search for a fragment's poses among spectators with the learned potential PET-MAD (144 atoms): 697 s on 16 vCPUs (Intel Xeon).", "r²SCAN+rVV10 single point on a slab in our DFT code, with a search for lower electronic states, 2 runs (136 to 144 atoms): 278 to 469 s each on 16 vCPUs (AMD EPYC, Intel Xeon).", "optB88-vdW single point on a slab in our DFT code, with a search for lower electronic states, 2 runs (136 to 144 atoms): 112 to 159 s each on 16 vCPUs (AMD EPYC, Intel Xeon).", "RPBE single point on a slab in our DFT code, with a search for lower electronic states, 2 runs (136 to 144 atoms): 104 to 259 s each on 16 vCPUs (AMD EPYC, Intel Xeon).", "rev-vdW-DF2 force constants of an adsorbate by finite differences in our DFT code, 2 runs (144 atoms): 1,606 to 2,055 s each on 16 vCPUs (Intel Xeon)."]}